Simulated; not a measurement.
{"formula": "BaRhIn2", "space_group": "Cmcm", "property": "Raman spectrum", "method": {"name": "harmonic modes at Γ, from force constants by perturbation theory in r²SCAN", "program": "The DFT code, with our own scripts for the modes and their symmetries", "known_error": "In our tests on 8 metals, half of 23 measured Raman lines were met within 2.1%, but three were 13 to 15% off."}, "notes": ["The lines' areas aren't calculated.", "The k-points can move a metal's low modes far: in our tests a denser mesh raised one by half in one metal, and made a large imaginary one real in another."], "caution": "Some of these results are doubtful; see the notes after them.", "structure": {"cell": {"a": 4.514, "b": 11.519, "c": 8.041}, "sites": [["Ba", "4c", 0, 0.0491, 0.25], ["Rh", "4c", 0, 0.7852, 0.25], ["In", "8f", 0, 0.3321, 0.0555]], "relaxed_in": "r²SCAN", "starting_structure": "a calculated one from the Materials Project"}, "values": {"lines_allowed_by_symmetry": 12, "strongest_line_cm-1": null, "strongest_line_percent_of_area": null, "strongest_line_efficiency_1e-9_per_cm_per_sr": null, "total_efficiency_1e-9_per_cm_per_sr": null, "lines": [{"frequency_cm-1": 62, "symmetry": "B1g", "kinetic_energy_and_motion": "Ba 90%"}, {"frequency_cm-1": 74, "symmetry": "Ag", "kinetic_energy_and_motion": "Ba 57%, In 24%, Rh 18%"}, {"frequency_cm-1": 81, "symmetry": "B3g", "kinetic_energy_and_motion": "In 51%, Ba 48%"}, {"frequency_cm-1": 87, "symmetry": "Ag", "kinetic_energy_and_motion": "Rh 71%, In 17%"}, {"frequency_cm-1": 88, "symmetry": "B1g", "kinetic_energy_and_motion": "Rh 58%, In 33%"}, {"frequency_cm-1": 96, "symmetry": "B3g", "kinetic_energy_and_motion": "In 47%, Ba 36%, Rh 17%"}, {"frequency_cm-1": 111, "symmetry": "B3g", "kinetic_energy_and_motion": "In 75%, Ba 15%"}, {"frequency_cm-1": 117, "symmetry": "Ag", "kinetic_energy_and_motion": "In 76%, Ba 22%"}, {"frequency_cm-1": 137, "symmetry": "B2g", "kinetic_energy_and_motion": "In 100%"}, {"frequency_cm-1": 144, "symmetry": "B3g", "kinetic_energy_and_motion": "Rh 73%, In 27%"}, {"frequency_cm-1": 145, "symmetry": "Ag", "kinetic_energy_and_motion": "In 83%"}, {"frequency_cm-1": 157, "symmetry": "B1g", "kinetic_energy_and_motion": "In 62%, Rh 37%"}], "optical_modes_by_where_symmetry_allows_them": {"Raman": "4Ag + 3B1g + B2g + 4B3g", "infrared": "3B1u + 3B2u + 2B3u", "neither Raman nor infrared": "Au"}}, "ground_state": {"method": "r²SCAN", "program": "dft", "energy_above_hull_meV_per_atom": 0, "magnetic_order": "none"}, "notes_on_the_results": {"notes": ["In r²SCAN the crystal has no gap, so any laser would be in resonance.", "A separate calculation of its harmonic spectrum, by frozen waves, found no imaginary mode at its own wavevectors."]}, "run_times": {"this_property": ["r²SCAN DFPT Γ-point phonons with their ground state (8 atoms, 480 k-points): 8.9 min on 16 vCPUs (AMD EPYC)."]}}